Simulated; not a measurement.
{"formula": "Na2GaMoF8", "space_group": "Cmmm", "property": "magnetocrystalline anisotropy and orbital moments", "method": {"name": "r²SCAN with spin–orbit coupling, in the projected form, by second variation", "program": "dft", "known_error": "On insulators with first-row d³ or high-spin d⁵ ions in our tests, it missed the measured anisotropy by up to 0.35 meV per magnetic atom. On eight of those in the DFT code, second variation missed by up to 0.13 meV, which was half of that crystal's measured value, and gave the wrong sign for one with a tiny anisotropy. r²SCAN has no unique form for spins that can tilt. On 60 random magnets with small cells, in the DFT code but with older PAW data and coarser k-meshes, the spin–orbit part in its multicollinear form, which we trust less, differed from the projected form's by a median of 21%, and had the other sign for 6. In the projected form, second variation came within 10% of self-consistent runs for 56 of the 58 of those that had both."}, "notes": ["These values belong to the calculated collinear order, which may well not be the real one, and another order would have others.", "The anisotropy field is 2K/M, the magnetic hardness is √(K/μ₀M²), and the bound on the energy product is for a coercivity as large as that field.", "With 4d and 5d ions we have set three insulators against measurements, whose sizes are uncertain by a factor of two or three. For SrRu₂O₆ and NaOsO₃ r²SCAN gave the measured easy axis, but a smaller size, by up to about five times, or fifteen with canting left out. For (NH₄)₂ReF₆, with rubidium standing in for its ammonium, it gave about twice the size that a powder's susceptibility suggests, and the other sign.", "The anisotropy is for 0 K, and includes the dipolar energy. We haven't tested the orbital moments against measurements.", "An element's sites are numbered as they come in the structure.", "The remaining notes are on the crystal's structure and ground state.", "The gap in r²SCAN+U may be too narrow, but a U on Mo or W can also open a gap in a crystal that is really a metal.", "r²SCAN+U can choose the wrong magnetic order, or give one to a crystal that really has none."], "caution": "The crystal's structure or ground state is in some doubt; see the notes after the results.", "structure": {"cell": {"a": 6.929, "b": 7.147, "c": 6.398}, "sites": [["Na", "4k", 0, 0, 0.2415], ["Ga", "2b", 0.5, 0, 0], ["Mo", "2c", 0.5, 0, 0.5], ["F", "4g", 0.2363, 0, 0], ["F", "4h", 0.2088, 0, 0.5], ["F", "8n", 0, 0.3243, 0.2346]], "relaxed_in": "r²SCAN+U (U = 2.7 eV on Mo)", "starting_structure": "a calculated one from the Alexandria database"}, "values": {"anisotropy_constant_MJ_per_m3": 0.73, "anisotropy_energy_meV_per_magnetic_atom": 0.72, "easy_axis": "b", "hard_axis": "c", "direction_is_clear_of_the_known_error": true, "anisotropy_field_T": 8.3, "magnetic_hardness_parameter": 4.33, "bound_on_the_energy_product_kJ_per_m3": 10, "spin_magnetisation_T": 0.22, "orbital_moments_μB": {"spins along b": {"Mo": -0.08, "F2": 0.003}, "spins along a": {"Mo": -0.074, "F2": 0.0}}}, "ground_state": {"method": "r²SCAN+U", "program": "dft", "energy_above_hull_meV_per_atom": 25, "magnetic_order": "ferromagnetic", "kind_of_order_is_decided_in_this_method": false}, "notes_on_the_results": {"notes": ["Spin–orbit coupling is added to the collinear state by second variation. In r²SCAN the spin moments within atomic spheres are Mo 1.66, F2 0.06 μB. This calculation leaves out the U, so its moments and gap differ from the ground state's. Without spin–orbit coupling, and on a rough k-mesh, the gap is about 2.3 eV.", "The easiest direction is b. Spins along a cost 0.72 meV per magnetic atom more, and along c, the hardest, 1.46. The barrier between the first two is K = 0.73 MJ/m³.", "In meV per magnetic atom, the energy along a less that along b is made of +0.72 from spin–orbit coupling in second variation and +0.00 from the dipolar fields between the atoms (without a sample's shape). Half the change in each element's spin–orbit energy is Na +0.00, Ga +0.00, Mo +0.67, F +0.04. That splits what two elements cause together equally between them, and would add up to the first part if second order were exact.", "Orbital moments are means over a site's atoms, projected on orthogonalised (Löwdin) atomic orbitals, in second variation, and positive where parallel to the atom's spin.", "The dipolar part is summed over the spin density of the run without spin–orbit coupling. It leaves out each atom's field on itself, taking an atom to be all the points that lie nearest to it. With touching spheres as the atoms, it would be +0.01 meV per magnetic atom, in place of +0.00.", "In its projected form, r²SCAN sees the spin density only along the direction that is being tested, so a tilt of the spins away from that direction has no exchange field.", "The finest k-mesh has 512 points, with a smearing of 0.05 eV. The directions are compared by their free energies at that smearing. The PAW data and the cutoff, of 627 eV, are the defaults of the DFT code.", "The remaining notes are on the crystal's structure and ground state.", "The magnetic order is undecided, since the lowest states are too close to rank with confidence.", "The gap depends on the order: in r²SCAN+U and on the same k-points, another state, with opposed spins and no net moment, has a gap that is 0.11 eV wider."]}, "run_times": {"this_property": ["r²SCAN single point (12 atoms, 64 k-points, spin-polarised): 33 s on 4 vCPUs (Intel Xeon).", "NumPy and SciPy, dipolar sum over the spin density: 16 s on 4 vCPUs (Intel Xeon).", "r²SCAN single point with force-theorem magnetic anisotropy, continued from the converged state, 2 runs (12 atoms, 64 k-points, spin-polarised): 63 s and 2.7 min (512-point k-mesh for the non-self-consistent bands) on 4 vCPUs (Intel Xeon).", "Together these used 18 vCPU-minutes."]}}